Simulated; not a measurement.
{"formula": "NbI5", "space_group": "P-1", "property": "relaxed structure and ground state", "method": {"name": "rev-vdW-DF2", "program": "VASP 6.6.1", "in_general": "The crystal is relaxed with density functional theory in VASP, a plane-wave PAW code, using rev-vdW-DF2, a nonlocal van der Waals functional, with spin. DFT starts from a learned potential's guess (PET-MAD or PET-OMat) where that lies near the starting structure, and from the starting structure too where the guess goes far. A few collinear magnetic orders are tried wherever a moment survives, and the relaxation keeps the starting symmetry unless such an order lowers it. All this is at 0 K, for perfectly ordered crystals, without zero-point energy, spin–orbit coupling or a Hubbard U. VASP gives the energies, forces and stresses, and our own optimiser moves the atoms and the cell, with the stress corrected for the finite cutoff.", "caveats": ["Spin–orbit coupling, which is left out, may narrow this gap. In our tests on 207 iodides, pooled over methods from PBE and r²SCAN to hybrids and G₀W₀, it took 0.2 eV off the gap in the median, and up to 0.5."]}, "structure": {"cell": {"a": 6.998, "b": 7.579, "c": 10.301, "alpha": 108.95, "beta": 90.9, "gamma": 116.34}, "sites": [["Nb", "2i", 0.1073, 0.2233, 0.2236], ["I", "2i", 0.0759, 0.8123, 0.5557], ["I", "2i", 0.1291, 0.6099, 0.8504], ["I", "2i", 0.2494, 0.1916, 0.9535], ["I", "2i", 0.3194, 0.0035, 0.2499], ["I", "2i", 0.4641, 0.5953, 0.338]], "relaxed_in": "rev-vdW-DF2", "starting_structure": "a measured one from the Crystallography Open Database", "before_relaxation": {"space_group": "P-1", "cell": {"a": 6.977, "b": 7.591, "c": 10.322, "alpha": 109.07, "beta": 90.93, "gamma": 116.17}, "sites": [["Nb", "2i", 0.1066, 0.2243, 0.2242], ["I", "2i", 0.0781, 0.8134, 0.5585], ["I", "2i", 0.1271, 0.6116, 0.8508], ["I", "2i", 0.2483, 0.1893, 0.9545], ["I", "2i", 0.3154, 0.0051, 0.2512], ["I", "2i", 0.4618, 0.5921, 0.3364]]}}, "values": {"volume_Å3_per_atom": 37.89, "density_g_per_cm3": 5.31, "formation_energy_eV_per_atom": -0.434, "band_gap_eV": 0.63, "least_direct_gap_eV": 0.74, "magnetic_order": "none"}, "measured": ["Measured at an unlisted temperature: a = 6.977 Å, b = 7.591 Å, c = 10.322 Å, α = 109.07°, β = 90.93° and γ = 116.17° (Zeitschrift für Naturforschung B 35, 12, 1980; COD 7221145). The relaxed volume is 0.1% smaller. In the measured cell, the relaxed fractional coordinates put every atom within 0.04 Å of its measured place."], "notes_on_the_results": {"notes": ["Relaxed NbI₅: space group P-1, 12 atoms in the primitive cell, 37.89 Å³ per atom, 5.31 g/cm³", "Neighbours: Nb has 6 I at 2.66 to 2.94 Å [NbI₆ octahedron, uneven bonds, angles 81 to 102°]. I1 has 1 Nb at 2.66 Å. I2 has 1 Nb at 2.71 Å. I3 has 2 Nb at 2.93 and 2.94 Å (99° apart). I4 has 1 Nb at 2.74 Å. I5 has 1 Nb at 2.66 Å.", "The strongest bonds, judged by their lengths, form separate Nb₂I₁₀ groups, and the shortest contact between those is I–I at 3.91 Å.", "Formation energy: −0.434 eV per atom, from bcc Nb (space group Im-3m) and solid I₂ (space group Cmce).", "Magnetism: no moments survive from a start with parallel spins.", "Band gap (rev-vdW-DF2): 0.63 eV, indirect, from Γ to a point near k = (0.33, 0.14, −0.34). The least direct gap is 0.74 eV, at a point near k = (0.03, −0.02, 0.07). Spin–orbit coupling, which is left out, may narrow this gap. In our tests on 207 iodides, pooled over methods from PBE and r²SCAN to hybrids and G₀W₀, it took 0.2 eV off the gap in the median, and up to 0.5. Here k is in the reciprocal axes of the conventional cell."]}, "run_times": {"this_calculation": ["VASP, rev-vdW-DF2 single point, 2 runs (12 atoms): 94 s (12 k-points, spin-polarised, light settings) and 4.6 min (64 k-points) on 16 vCPUs (AMD EPYC).", "The learned potential PET-OMat, finite-difference Hessian to precondition DFT's relaxation, 2 runs (12 atoms): 12 s each on 4 vCPUs (AMD EPYC).", "VASP, rev-vdW-DF2 relaxation, 2 runs (12 atoms): 9.8 min (60 k-points, 3 steps) and 13 min (24 k-points, 7 steps) on 16 vCPUs (AMD EPYC).", "VASP, rev-vdW-DF2 single point with band energies (12 atoms, 60 k-points, bands at 227 k-points): 9.0 min on 16 vCPUs (AMD EPYC).", "Together these used 10 vCPU-hours."]}}